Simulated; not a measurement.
{"formula": "MnGeF6", "space_group": "R-3", "property": "magnetocrystalline anisotropy and orbital moments", "method": {"name": "r²SCAN with spin–orbit coupling, by second variation with a local stand-in for r²SCAN's exchange–correlation kernel in the spins' response", "program": "dft", "known_error": "On insulators with first-row d³ or high-spin d⁵ ions in our tests, it missed the measured anisotropy by up to 0.35 meV per magnetic atom."}, "notes": ["These values belong to the calculated collinear order, which may well not be the real one, and another order would have others.", "Spin–orbit coupling is added to the collinear state by second variation. In r²SCAN the spin moments within atomic spheres are Mn ±4.27 μB. This calculation leaves out the U, so its moments and gap differ from the ground state's. Without spin–orbit coupling, and on a rough k-mesh, the gap is about 3.3 eV.", "The finest k-mesh has 432 points, with 118 empty bands and a smearing of 0.05 eV.", "The anisotropy is for 0 K, and includes the dipolar energy.", "The remaining notes are on the crystal's structure and ground state.", "In our tests on five chlorides and bromides, the gap in r²SCAN with a U was up to 1.5 eV too narrow. We have tested no fluoride, whose gap may be several eV too narrow.", "r²SCAN+U can choose the wrong magnetic order, or give one to a crystal that really has none."], "structure": {"cell": {"a": 5.083, "c": 13.656}, "sites": [["Mn", "3a", 0, 0, 0], ["Ge", "3b", 0, 0, 0.5], ["F", "18f", 0.0312, 0.3927, 0.243]], "relaxed_in": "r²SCAN+U (U = 1.7 eV on Mn)", "starting_structure": "a calculated one from the Alexandria database"}, "values": {"anisotropy_constant_MJ_per_m3": 0.014, "anisotropy_energy_meV_per_magnetic_atom": 0.0088, "easy_axis": "b", "hard_axis": "[1 0.49 −0.20]", "direction_is_clear_of_the_known_error": false}, "ground_state": {"method": "r²SCAN+U", "program": "dft", "energy_above_hull_meV_per_atom": 0, "magnetic_order": "antiferromagnetic"}, "notes_on_the_results": {"notes": ["In the calculated order, spins are opposed in 2/3 of the Mn–Mn pairs at 5.08 Å and in 2/3 at 5.42 Å. The real crystal's pattern can be another.", "The easiest direction comes out as b. Spins along [1 0.51 0.52] cost 0.0088 meV per magnetic atom more, and along [1 0.49 −0.20], the hardest, 0.0473. The barrier between the first two is K = 0.0138 MJ/m³. K is less than semilocal functionals usually miss by in an insulator, so which direction is easier isn't settled. The order has less symmetry than the crystal, and this is for the domain whose spins are reversed by the shortest step along [110] and kept by that along b.", "In meV per magnetic atom, the energy along [1 0.51 0.52] less that along b is made of +0.0025 from spin–orbit coupling in second variation and +0.0063 from the dipolar fields of every atom's moment, an anion's too (without a sample's shape). Half the change in each element's spin–orbit energy is Mn +0.0003, Ge +0.0008, F +0.0013. That splits what two elements cause together equally between them, and would add up to the first part if second order were exact.", "Orbital moments within atomic spheres are all under 0.002 μB."]}, "run_times": {"this_property": ["r²SCAN single point with force-theorem magnetic anisotropy, 2 runs (16 atoms, 54 k-points, spin-polarised): 13 s and 92 s (432-point k-mesh for the non-self-consistent bands) on 16 vCPUs (AMD EPYC).", "pymatgen, Ewald sums of magnetic dipoles: 1 s on 4 vCPUs (AMD EPYC).", "Together these used 28 vCPU-minutes."]}}